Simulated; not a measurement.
{"formula": "Ag4TiS5", "space_group": "I4", "property": "effective masses", "method": {"name": "r²SCAN without spin–orbit coupling or phonons, as the bare bands' conductivity masses, averaged over each edge's carriers at 300 K", "program": "The DFT code and BoltzTraP2 26.3.1"}, "notes": ["A carrier's mass is the harmonic mean over directions.", "The distance to the next band is the least at one k-point, among the states within 0.1 eV of the edge.", "Coordinates of k are in the reciprocal axes of the conventional cell.", "The remaining notes are on the crystal's structure and ground state.", "r²SCAN puts Cu's and Ag's filled d levels too high, so such a compound's gap is typically 0.6 to 1.1 eV too narrow, and can close."], "caution": "Some of these results are doubtful; see the notes after them.", "structure": {"cell": {"a": 7.842, "c": 6.465}, "sites": [["Ag", "8c", 0.0965, 0.3039, 0], ["Ti", "2a", 0, 0, 0.4742], ["S", "2a", 0, 0, 0.1222], ["S", "8c", 0.0916, 0.2743, 0.5913]], "relaxed_in": "r²SCAN", "starting_structure": "a calculated one from the Alexandria database"}, "values": {"electron_mass_mₑ": 0.58, "electron_masses_by_direction_mₑ": {"in the ab plane": 0.4, "along c": 7.7}, "electron_density_of_states_mass_mₑ": 0.94, "effective_density_of_conduction_states_at_300_K_per_cm3": 2.3e+19, "conduction_bottom_at": "Γ", "distance_to_the_next_conduction_band_eV": 1.28, "hole_mass_mₑ": 0.58, "hole_masses_by_direction_mₑ": {"in the ab plane": 0.42, "along c": 2.7}, "hole_density_of_states_mass_mₑ": 2.9, "effective_density_of_valence_states_at_300_K_per_cm3": 1.2e+20, "valence_top_at": "near k = (0, 0, 0.53)", "distance_to_the_next_valence_band_eV": 0.22}, "ground_state": {"method": "r²SCAN", "program": "dft", "energy_above_hull_meV_per_atom": 75, "magnetic_order": "none"}, "notes_on_the_results": {"notes": ["HSE06 puts the valence top near k = (0.63, 0.35, 0.13), so the holes' masses may differ from these.", "The gap of these bands, 0.19 eV, is well under HSE06's with spin–orbit coupling, 0.41, so their edges may be other states than the real ones, or have other shapes."], "on_the_method": {"known_error": "These bands' gap is far from HSE06's, which our tests don't cover, and a light band's mass can then be off by a factor of two or more."}}, "run_times": {"this_property": ["r²SCAN single point with band energies, 2 runs (10 atoms, 108 k-points): 9 s (bands at 1 k-point) and 19 s (bands at 42 k-points) on 4 vCPUs (Intel Xeon).", "r²SCAN single point with band energies, 5 runs (10 atoms, 108 k-points): from 13 s (bands at 258 k-points) to 25 s (bands at 320 k-points) on 16 vCPUs (AMD EPYC), summing to 96 s.", "BoltzTraP2, band interpolation and Boltzmann transport (10 atoms, 4 bands, 793 irreducible k-points): 30 s on 4 vCPUs (AMD EPYC).", "Together these used 29 vCPU-minutes."]}}